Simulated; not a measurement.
{"material": "amorphous Ge₃₂Si₂₉Te₃₉", "nominal_atomic_percent": {"Ge": 32.0, "Si": 29.0, "Te": 39.0}, "how_its_cells_were_made": "A learned potential (a NEP) cooled 6 melts of about 100 atoms (starting temperature 1200 K) at 0.7 K/ps, under 0.3 GPa, and another, PET-MAD, annealed them. VASP, in r²SCAN+rVV10 without spin, then relaxed each glass's atoms and volume at 0 K. The melts were cooled under a load, which was chosen to bring six trial glasses near their measured densities. So fast a quench leaves more disorder than a real glass has, and the composition may really crystallise or unmix.", "cell": "Number 2 of 6. One cell's values scatter about the glass's.", "atoms_in_the_cell": {"Ge": 32, "Si": 29, "Te": 39}, "structure": {"method": "A learned potential's quench, last relaxed in r²SCAN+rVV10 by our DFT code.", "cubic_cell_side_angstrom": 14.194, "positions_angstrom": {"Ge": [[13.93, 3.61, 1.12], [12.27, 0.33, 12.78], [13.8, 9.48, 2.66], [11.51, 4.1, 1.15], [5.99, 9.29, 5.45], [11.96, 12.99, 2.54], [5.45, 1.87, 7.29], [12.06, 2.6, 11.83], [7.57, 12.73, 1.85], [2.78, 0.95, 10.04], [6.17, 9.05, 12.46], [6.38, 1.52, 3.55], [11.28, 10.61, 10.63], [8.05, 6.95, 2.55], [13.2, 1.99, 7.99], [0.25, 3.07, 3.54], [10.95, 0.33, 0.8], [11.58, 13.15, 10.76], [8.99, 12.02, 8.07], [6.21, 5.58, 13.08], [8.78, 12.54, 4.05], [4.94, 5.56, 9.76], [5.41, 13.81, 2.38], [1.95, 1.15, 3.23], [5.27, 5.88, 7.25], [13.4, 5.84, 10.12], [0.6, 9.63, 10.71], [5.53, 0.78, 12.99], [0.44, 11.69, 0.4], [7.52, 12.85, 6.11], [3.32, 7.49, 9.89], [0.42, 13.74, 13.11]], "Si": [[4.0, 14.05, 0.4], [8.44, 12.74, 12.21], [0.04, 8.17, 6.53], [10.25, 2.36, 2.19], [1.4, 4.91, 4.66], [4.64, 3.8, 6.18], [10.83, 13.71, 4.52], [10.86, 4.25, 13.05], [8.77, 13.87, 0.05], [12.83, 2.79, 5.46], [2.36, 3.67, 6.4], [4.25, 7.58, 5.85], [13.23, 7.12, 2.91], [4.57, 2.1, 11.25], [11.19, 6.2, 2.18], [0.93, 2.48, 9.55], [7.29, 9.14, 3.34], [9.35, 10.23, 3.87], [10.81, 1.86, 4.49], [1.67, 13.21, 11.03], [7.58, 1.67, 14.03], [12.71, 13.94, 8.72], [2.38, 11.05, 11.75], [7.86, 2.69, 1.96], [3.65, 0.43, 7.82], [5.49, 11.65, 5.8], [13.84, 6.35, 5.08], [7.82, 8.58, 6.92], [7.1, 0.98, 5.79]], "Te": [[3.96, 12.28, 3.9], [6.71, 10.32, 1.21], [1.95, 1.38, 0.23], [4.14, 12.16, 7.9], [1.76, 1.14, 6.23], [6.56, 4.94, 1.61], [11.41, 6.46, 11.98], [8.51, 3.34, 12.34], [11.23, 3.11, 9.42], [11.21, 10.44, 2.04], [9.43, 10.52, 12.56], [3.95, 4.14, 12.62], [8.01, 9.55, 9.24], [9.16, 14.07, 10.14], [13.01, 9.99, 12.59], [9.08, 2.44, 6.29], [0.34, 13.07, 2.89], [0.6, 6.15, 1.15], [11.49, 12.61, 6.83], [9.68, 7.52, 0.6], [12.82, 8.28, 8.6], [14.17, 10.27, 5.19], [4.4, 3.18, 3.72], [1.98, 4.62, 8.69], [1.34, 7.18, 11.59], [0.48, 12.36, 8.9], [7.84, 6.07, 6.97], [10.13, 9.28, 6.07], [4.72, 7.56, 14.15], [7.11, 7.04, 10.77], [6.48, 2.53, 9.59], [5.98, 12.62, 11.92], [9.7, 5.79, 4.17], [12.12, 5.06, 6.4], [3.08, 6.73, 3.74], [2.47, 8.59, 7.46], [3.18, 11.55, 0.02], [4.35, 9.85, 10.53], [0.3, 3.49, 11.81]]}}, "density": {"method": "The volume that VASP's r²SCAN+rVV10 gave after the learned potential's quench.", "known_error": "It was about 4% under the measured density in 32 chalcogenide glasses and films.", "g_per_cm3": 4.71}, "thermal_conductivity": {"method": "Calculated by the harmonic theory of Allen and Feldman, in r²SCAN+rVV10 without spin, by our plane-wave PAW DFT code. That relaxed the cell's atoms again at its volume, to 0.003 eV/Å, and found its force constants by perturbation theory, at 300 eV and Γ. They were interpolated to 4×4×4 wavevectors. The long-ranged forces of the Born charges are left out in this cell, and the levels there are smeared by 0.05 eV. A mode's diffusivity sums its couplings to the others by the heat flux, and we gave that sum's delta function a Gaussian's standard deviation of 0.44 meV, which is four spacings of the lower half of the modes. The modes have Bose–Einstein statistics, and the structure is frozen at every temperature. Anharmonicity, the long free paths of sound waves, any electrons' heat and a film's interfaces are left out.", "known_error": "It usually reads low, and it failed its check on changes. For about 35 chalcogenide glasses and films at room temperature, it gave a median of about 0.75 of the measured value, and 0.6 to 1.15 for eight in ten. Most bulk selenides read about 0.7, as did Ge₂Sb₂Te₅, the best-measured film, while one laboratory's films and two Te-rich glasses mostly read high. It followed the changes among bulk Ge–Ga–Se glasses, but among like tellurides it did worse than assuming none. Other temperatures are unchecked, and many such glasses soften or crystallise below 600 K.", "at_300_k_w_per_m_k": 0.19, "along_x_y_and_z_at_300_k_w_per_m_k": [0.188, 0.188, 0.194], "by_temperature_w_per_m_k": {"100 K": 0.168, "150 K": 0.18, "200 K": 0.186, "250 K": 0.188, "300 K": 0.19, "400 K": 0.192, "500 K": 0.192, "600 K": 0.193}, "notes_on_the_results": {"cautions": ["Its response to a field was very uneven, or off by over 10% by the program's estimate, so it was run again without the field."]}}, "run_times": ["r²SCAN+rVV10 relaxation, perturbation theory with a field and Allen–Feldman sums in our DFT code (100 atoms): 821 s on 16 vCPUs (AMD EPYC).", "r²SCAN+rVV10 relaxation, perturbation theory and Allen–Feldman sums in our DFT code (100 atoms): 663 s on 16 vCPUs (AMD EPYC)."]}